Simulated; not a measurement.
{"formula": "Na2TiV2Se6", "space_group": "P-1", "property": "magnetic ground state among collinear orders", "method": {"name": "r²SCAN", "program": "dft", "known_error": "On insulators without a U in our tests, it told rightly whether a magnet has a net moment or is an antiferromagnet in 124 of 135, missed measured ordered moments by 0.4 μB on average, and gave an order to 9 of 22 that really have none. Its competing phases and elements may have used any of our builds. Put on one zero, their energies agreed within 0.13 meV per atom in nine of ten, but about one magnetic run in fifty ended in another state."}, "notes": ["The moments are spins alone, and a site's is that within a sphere whose radius is about 0.4 of its atom's shortest bond.", "A label such as V2 counts that element's sites, in the structure's order."], "caution": "Some of these results are doubtful; see the notes after them.", "structure": {"cell": {"a": 6.332, "b": 7.389, "c": 10.904, "alpha": 105.26, "beta": 90.81, "gamma": 97.07}, "sites": [["Na", "2i", 0.0115, 0.4972, 0.3372], ["Na", "2i", 0.4867, 0.5015, 0.1616], ["Ti", "2i", 0.2531, 0.0002, 0.252], ["V", "2i", 0.2429, 0.0018, 0.9011], ["V", "2i", 0.2551, 0.9993, 0.5988], ["Se", "2i", 0.1138, 0.2196, 0.7889], ["Se", "2i", 0.1151, 0.2035, 0.1162], ["Se", "2i", 0.1179, 0.2015, 0.4546], ["Se", "2i", 0.3822, 0.8005, 0.0457], ["Se", "2i", 0.3838, 0.7947, 0.3836], ["Se", "2i", 0.3864, 0.7804, 0.7106]], "relaxed_in": "r²SCAN", "starting_structure": "a calculated one, made by putting other elements into a structure from the Materials Project or the Crystallography Open Database and relaxing it with the learned potential PET-OMat"}, "values": {"magnetic_order": "ferromagnetic", "kind_of_order_is_decided_in_this_method": false, "net_moment_μB_per_formula_unit": 4.0, "magnetisation_T": 0.19, "site_moments_μB": {"Ti": 0.22, "V2": 1.84, "V1": 1.8, "Se5": -0.07, "Se2": -0.08, "Se3": -0.06, "Se4": -0.06, "Se6": -0.1, "Se1": -0.1}, "list_of_orders_from_another_structure_or_filling": [{"order": "parallel spins", "energy_meV_per_magnetic_atom": 0}, {"order": "spins opposed in none of the V–V pairs at 3.58 Å, none at 3.80 Å and half at 7.34 Å", "energy_meV_per_magnetic_atom": 1.0}, {"order": "spins opposed in 1/4 of the V–V pairs at 3.58 Å, half at 3.80 Å and 3/8 at 7.34 Å", "energy_meV_per_magnetic_atom": 15.6}, {"order": "spins opposed in none of the V–V pairs at 3.58 Å, all at 3.80 Å and half at 7.34 Å", "energy_meV_per_magnetic_atom": 16.6}, {"order": "spins opposed in all of the V–V pairs at 3.58 Å, none at 3.80 Å and none at 7.34 Å", "energy_meV_per_magnetic_atom": 41}]}, "ground_state": {"method": "r²SCAN", "program": "dft", "energy_above_hull_meV_per_atom": 0}, "notes_on_the_results": {"notes": ["By their coarse meshes of k-points, the list's energies can be several meV off.", "The runs in the list of orders had another structure, spin state or filling of the orbitals than the ground state, so their energies don't measure the coupling of its spins.", "The crystal's relaxation began in space group C2/m with 11 atoms in the primitive cell, and didn't keep that symmetry.", "The magnetic order is undecided, since an order that lay near or below parallel spins in rougher runs has no final run on this structure. The values are for the lowest that has one.", "This is the lowest state found from 14 collinear starts. The list's distances and energies, per V, are from rougher runs with fewer k-points, on the structure to which parallel spins first relaxed. With the full k-points, and relaxed only where that promised a gain, the best other state of short period lies 34 meV per V higher. An order that turns over less often, as with two layers up and two down, or unevenly, as with one spin in four, lies closer to parallel spins, at +28 meV per V with the full k-points, but isn't counted as the best other state. The list leaves out further states, from +17.3 up.", "Parallel spins gain 33 meV per V by a distortion that changes the crystal's symmetry, to which an opposed order led.", "Another order, which lay 1.0 meV per V above parallel spins in the rougher runs, has no final run on this state's structure. So their lead may be smaller.", "Calculated moments can open a gap as narrow as this crystal's in one that is really a metal, as r²SCAN's do in TaSe₂, though a real gap may also be wider."]}}